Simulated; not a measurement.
{"formula": "NiRh3Pt4", "space_group": "I4/mmm", "property": "magnetic ground state among collinear orders", "method": {"name": "r²SCAN", "program": "dft", "known_error": "On metals of V to Ni other than oxides and halides in our tests, it told rightly whether a magnet has a net moment or is an antiferromagnet in 82 of 96, made strong magnets' net moments 14% too large on average, and gave moments to 13 of 22 that have no magnetic order. Its competing phases and elements may have used any of our builds. Put on one zero, their energies agreed within 0.13 meV per atom in nine of ten, but about one magnetic run in fifty ended in another state."}, "notes": ["The moments are spins alone, and a site's is that within a sphere whose radius is about 0.4 of its atom's shortest bond.", "A label such as Rh1 counts that element's sites, in the structure's order.", "The values with spin–orbit coupling rest on a further run, with no atom moved and the spins started along c. All the others leave it out.", "Moments that are too large can reverse the polarisation's sign, as they do in iron.", "In our tests r²SCAN made most magnetic metals' net moments too large, a few by over half. A weak moment can be several times too large, and even a large one may not be real.", "The magnetic orders were compared without spin–orbit coupling, which is strong on Rh, and can change which is lowest."], "caution": "Some of these results are doubtful; see the notes after them.", "values": {"magnetic_order": "ferromagnetic", "kind_of_order_is_decided_in_this_method": true, "net_moment_μB_per_formula_unit": 4.48, "magnetisation_T": 0.46, "site_moments_μB": {"Ni": 1.07, "Rh1": 0.51, "Rh2": 0.86, "Pt": 0.34}, "spin_polarisation_at_fermi_level_percent": -10, "with_spin_orbit": {"sizes_of_spin_moments_μB": {"Ni": 1.02, "Rh": {"from": 0.51, "to": 0.76}, "Pt": 0.3}, "net_spin_moment_μB_per_formula_unit": 4.09}, "without_it_on_the_same_k_points": {"sizes_of_spin_moments_μB": {"Ni": 1.07, "Rh": {"from": 0.52, "to": 0.86}, "Pt": 0.34}, "net_spin_moment_μB_per_formula_unit": 4.47}, "list_of_orders": [{"order": "parallel spins", "energy_meV_per_magnetic_atom": 0}, {"order": "spins opposed in none of the Ni–Rh1 pairs at 2.72 Å and all of the Rh2–Rh2 pairs at 2.72 Å (0.3 to 0.7 μB on Rh)", "energy_meV_per_magnetic_atom": 28}, {"order": "spins opposed in 1/4 of the Ni–Rh1 pairs at 2.72 Å and 1/4 of the Rh2–Rh2 pairs at 2.72 Å (0.4 μB on Rh)", "energy_meV_per_magnetic_atom": 44}]}, "structure": {"cell": {"a": 3.842, "c": 15.461}, "sites": [["Ni", "2a", 0, 0, 0], ["Rh", "2b", 0, 0, 0.5], ["Rh", "4e", 0, 0, 0.2503], ["Pt", "8g", 0, 0.5, 0.1225]], "relaxed_in": "r²SCAN", "starting_structure": "a calculated one from the Alexandria database"}, "ground_state": {"method": "r²SCAN", "program": "dft", "energy_above_hull_meV_per_atom": 18}, "notes_on_the_results": {"notes": ["By their coarse meshes of k-points, the list's energies can be several meV off.", "The polarisation is averaged over about 0.1 eV, and is negative since it favours the minority spin.", "This is the lowest state found from 18 collinear starts. The list's distances and energies, per magnetic atom, are from rougher runs with fewer k-points, on the structure relaxed from parallel spins. With the two compared states relaxed and with the full k-points, the best other state lies 32 meV per magnetic atom higher. The list leaves out further states, from +49 up. The atoms that count as magnetic here are all of the Ni and 2/3 of the Rh."]}}